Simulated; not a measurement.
{"material": "amorphous Al₈₂Ti₁₃Ta₅ oxide", "nominal_atomic_percent": {"Al": 31.36, "O": 61.76, "Ta": 1.91, "Ti": 4.97}, "how_its_cells_were_made": "The learned potential PET-MAD-S 1.6 cooled 6 melts of about 102 atoms (starting temperature 2900 to 3200 K) at 65 to 71 K/ps, with its pressure corrected to DFT's, to 45% of their starting temperature, and then to 300 K in a few ps. VASP, in r²SCAN+rVV10 without spin, then relaxed each glass's atoms and volume at 0 K. Springs kept the hot anions from pairing. So fast a quench leaves more disorder than a real glass has, and the composition may really crystallise or unmix.", "cell": "Number 2 of 6. One cell's values scatter about the glass's.", "atoms_in_the_cell": {"Al": 32, "O": 63, "Ta": 2, "Ti": 5}, "structure": {"method": "A learned potential's quench, last relaxed in r²SCAN+rVV10 by our DFT code.", "cubic_cell_side_angstrom": 10.404, "positions_angstrom": {"Al": [[0.54, 8.58, 2.51], [1.76, 0.74, 3.26], [6.65, 8.35, 1.41], [1.22, 1.65, 5.74], [3.47, 8.81, 1.74], [1.5, 9.17, 9.39], [2.85, 6.64, 0.13], [0.07, 5.36, 1.14], [6.79, 7.97, 9.0], [6.49, 5.91, 3.3], [1.43, 4.61, 3.95], [5.94, 3.25, 2.09], [3.04, 4.21, 5.94], [10.32, 0.81, 0.56], [9.93, 2.67, 2.94], [0.02, 7.49, 4.88], [4.76, 0.78, 3.72], [4.98, 8.4, 4.64], [9.78, 7.61, 7.53], [7.21, 3.91, 7.56], [0.25, 1.88, 8.37], [8.42, 2.87, 0.15], [7.33, 0.77, 1.95], [2.1, 4.37, 9.05], [9.5, 7.95, 0.24], [8.02, 9.27, 4.2], [7.18, 7.23, 6.42], [2.06, 8.91, 5.43], [3.88, 5.67, 3.1], [5.27, 0.1, 10.15], [9.68, 4.79, 9.04], [7.38, 5.51, 0.28]], "O": [[6.26, 6.33, 9.57], [7.26, 5.43, 6.56], [9.34, 1.62, 9.64], [3.45, 7.18, 8.77], [0.55, 3.64, 8.47], [4.43, 9.46, 3.33], [5.11, 0.53, 5.42], [5.57, 7.19, 7.32], [8.03, 8.06, 7.79], [6.91, 6.63, 1.74], [0.36, 1.52, 4.03], [2.71, 4.24, 2.35], [7.75, 8.46, 0.04], [0.28, 5.69, 4.86], [8.91, 7.16, 5.76], [6.97, 2.25, 6.71], [2.09, 0.22, 5.05], [3.71, 8.45, 5.9], [3.0, 4.84, 7.57], [8.86, 1.73, 1.78], [6.72, 8.42, 5.12], [4.72, 2.9, 0.96], [0.06, 7.1, 1.64], [1.62, 3.35, 5.26], [2.02, 1.77, 7.41], [9.82, 5.84, 7.62], [5.36, 4.59, 3.0], [1.52, 7.93, 4.03], [2.37, 8.38, 0.27], [9.84, 3.92, 0.35], [5.12, 6.83, 3.91], [7.28, 3.91, 1.17], [9.59, 8.64, 3.76], [1.37, 5.58, 10.24], [8.89, 3.6, 6.82], [6.15, 1.68, 2.95], [2.94, 5.37, 4.58], [1.09, 1.71, 1.66], [8.93, 3.21, 4.41], [7.95, 4.08, 9.18], [0.67, 8.3, 6.41], [2.5, 2.82, 9.85], [4.36, 3.11, 5.71], [9.03, 6.15, 10.3], [6.69, 0.94, 0.35], [5.11, 9.01, 0.9], [8.13, 0.47, 4.82], [5.56, 9.27, 8.81], [4.71, 1.25, 8.37], [1.97, 9.67, 2.36], [0.21, 4.31, 2.68], [7.29, 9.52, 2.58], [1.05, 0.51, 9.52], [2.78, 9.66, 8.22], [3.34, 1.58, 3.02], [10.1, 1.33, 6.73], [3.78, 5.13, 10.02], [3.6, 0.64, 0.24], [3.45, 6.89, 1.85], [0.04, 8.24, 9.1], [10.06, 9.53, 1.09], [5.51, 4.01, 8.04], [7.94, 5.51, 4.07]], "Ta": [[2.97, 2.65, 1.33], [8.98, 5.06, 5.58]], "Ti": [[2.96, 1.15, 8.88], [5.17, 1.85, 6.63], [8.61, 1.91, 5.73], [4.18, 8.44, 7.78], [4.74, 5.53, 8.53]]}}, "density": {"method": "The volume that VASP's r²SCAN+rVV10 gave after the learned potential's quench.", "known_error": "It was 4% from the measured density (root mean square) in 45 oxide glasses and dense films.", "g_per_cm3": 3.65}, "thermal_conductivity": {"method": "Calculated by the harmonic theory of Allen and Feldman, in r²SCAN+rVV10 without spin, by our plane-wave PAW DFT code. That relaxed the cell's atoms again at its volume, to 0.003 eV/Å, and found its force constants by perturbation theory, at 500 eV and Γ. They were interpolated to 4×4×4 wavevectors, with the long-ranged forces of the Born charges. A mode's diffusivity sums its couplings to the others by the heat flux, and we gave that sum's delta function a Gaussian's standard deviation of 1.5 meV, which is four spacings of the lower half of the modes. The modes have Bose–Einstein statistics, and the structure is frozen at every temperature. Anharmonicity, the long free paths of sound waves, any electrons' heat and a film's interfaces are left out.", "known_error": "It usually reads low, and it failed its check on films. For about 55 bulk oxide glasses at room temperature, it gave a median 0.8 of the measured value, and 0.65 to 1.1 for eight in ten. About a quarter of those were measured as diffusivities, which we multiplied by our own heat capacities. For 19 oxide and nitride films the median was 0.8 too, but that range was 0.5 to 1.6, and it predicted the changes between one laboratory's films no better than assuming none. In–Zn and In–Ga–Zn oxides read 0.45 to 0.75, and no oxide of Hf or Zr could be checked. Other temperatures are nearly unchecked, and the cold values can be much lower still, as Si₃N₄'s was at 100 K.", "at_300_k_w_per_m_k": 1.33, "along_x_y_and_z_at_300_k_w_per_m_k": [1.33, 1.32, 1.33], "by_temperature_w_per_m_k": {"100 K": 0.493, "150 K": 0.793, "200 K": 1.03, "250 K": 1.2, "300 K": 1.33, "400 K": 1.49, "500 K": 1.59, "600 K": 1.64}}, "dielectric_response": {"method": "Perturbation theory in r²SCAN+rVV10 by our DFT code, on a shifted 2×2×2 mesh, with the ions' part from the harmonic modes at Γ. One soft mode can dominate that part in a cell.", "known_error": "These weren't themselves checked against measurements. In 356 oxide cells both constants were a median 2% above those of a method in VASP, whose static constant erred by about 25% against measured oxides. That one was 1.6 to 1.8 times too high for five of nine films with much La or Zr, and only 0.4 to 0.6 of the four highest measured constants, those of Nb₂O₅, SrTa₂O₆, LaLuO₃ and a bismuth borate.", "electronic_dielectric_constant": 3.2, "static_dielectric_constant": 10.7, "mean_born_charges_e": {"Al": 2.89, "O": -1.97, "Ta": 5.19, "Ti": 4.24}}, "run_times": ["r²SCAN+rVV10 relaxation, perturbation theory with a field and Allen–Feldman sums in our DFT code (102 atoms): 407 s on 16 vCPUs (AMD EPYC)."]}